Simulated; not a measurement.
{"material": "amorphous SiO₂/largely crystalline HfO₂ with an oxide layer of 75% Ac and 25% Sr", "family": "dipole layers between amorphous silica and largely crystalline hafnia", "design": {"dopant": "Ac", "codopant": "Sr", "share": 25}, "added_cations_1e14_per_cm2": {"Ac": 5.44, "Sr": 1.81}, "method": "Learned potentials made this structure. NEP89 quenched the two films, and PET-MAD relaxed them, and then, with every mass set to 25 u, melted the middle of the stack at 5000 K, held it at 3200 K for 4.5 ps, cooled it to 1400 K in 9 ps and then to 100 K, and relaxed it. r²SCAN at 500 eV (PAW, Γ point, dipole correction) then relaxed it for up to 12 steps, towards 0.12 eV/Å. Atoms tagged 0 stayed where the potentials put them, and those tagged 2 moved as one body. The undoped stacks' and crystalline oxides' values were calculated beforehand in the DFT code, with the same PAW files. A threshold shift is the vacuum step of a blank, which is the same stack with a layer of HfO₂, less this stack's.", "check_against_measurements": "This method missed its check: for six elements, differences between mean shifts were 0.32 V off, where 0.25 was allowed and predicting no change gives 0.44. That supports a large change's direction, and not its size. The other quantities are unchecked. No measured shift was compared for Ac. Measured with Sr alone, in other stacks: the most negative of five caps of unknown dose (Kirsch et al., Applied Physics Letters, 2008), whose shifts were 0.25 to 0.6 V in size (Sivasubramani et al., VLSI Symposium 2007).", "limits": "There is no silicon channel, gate metal or fixed charge, and the layer was put at the interface by hand. The potentials have no explicit long-range electrostatics. PET-MAD's energies favour large dipoles more than r²SCAN's do, so it probably exaggerates differences between layers. The slab's free faces can set its gap. The melt's height is fixed by an assumed volume for each oxide, which the added thickness mostly repeats.", "note": "This is one small glass. Its step scatters from glass to glass by 0.6 to 1.2 V, depending on the layer, so only the mean of many is a prediction. A state's shares are as the DFT code divides it among the atoms, and another division would give other shares.", "zero_of_the_shifts": "The blank only adds HfO₂ to HfO₂, which should shift nothing, yet its vacuum step lies 0.26 ± 0.05 V from that of the stack with no layer, for an unknown cause. So the zero of these shifts is unsure by about that much, and those from the blank were mostly more negative than the measured ones.", "threshold_shift_of_all_cells_V": {"mean": -0.721, "standard_error": 0.079, "cells": 128, "mean_from_the_stack_with_no_layer": -0.456}, "r2SCAN": {"vacuum_step_hafnia_less_silica_eV": 0.887, "slab_gap_eV": 3.207, "highest_filled_state_shares": {"O": 0.95, "Si": 0.0, "Hf": 0.05, "Ac": 0.0, "Sr": 0.0}, "lowest_empty_state_shares": {"O": 0.69, "Si": 0.29, "Hf": 0.0, "Ac": 0.0, "Sr": 0.01}, "threshold_shift_V": -2.38, "largest_force_left_eV_per_angstrom": 0.086, "dopants": {"Ac": {"effective_coordination_number": 6.24, "oxygen_bond_angstrom": 2.555, "share_of_its_oxygens_on_Si": 0.27, "share_of_its_oxygens_on_Hf": 0.8}, "Sr": {"effective_coordination_number": 3.96, "oxygen_bond_angstrom": 2.473, "share_of_its_oxygens_on_Si": 0.38, "share_of_its_oxygens_on_Hf": 0.75}}, "Si_O_Si_bridges": 42, "oxygens_on_one_Si": 11, "O_O_bonds": 0}, "HSE06_on_that_structure": {"vacuum_step_hafnia_less_silica_eV": 0.828, "slab_gap_eV": 4.198}, "structure_from_the_learned_potentials": {"cell_angstrom": [10.5, 10.5, 30.0], "elements": "O Si Si O O Si Si O O Si O O Si O O O O O Si O O O O O O O O O Si O O Si O O O Si Si O O O Si O O O Si O O Si O O Si Si Si O Si O O O O Si O O Si Si Si O Si Si O O O O Hf Hf O Hf Hf O O O Hf Hf O O O O O O O O O O Hf O O O Hf Hf Hf O O O O O O Hf O Hf O O O O O O O O O Hf Hf Hf O O O Hf O O O Hf O O Hf Hf Hf O O Hf O O Hf O O Hf O Hf O Ac O O Ac O Ac O O Ac Sr O O Ac Ac O O Sr O", "tags": "1000101111101001001100001010101011101111000010000101110001101010001001101211121122121222121222211212211122211212112222212111111212112122221111221111111111111111111", "positions_angstrom": [[10.3, 0.204, 9.952], [2.773, 7.508, 6.227], [5.548, 6.995, 7.031], [3.584, 1.217, 7.972], [2.554, 1.062, 10.627], [3.217, 6.475, 8.737], [8.885, 5.417, 10.357], [3.293, 0.806, 13.334], [3.447, 9.489, 9.357], [6.324, 0.643, 11.124], [8.315, 2.475, 9.433], [2.497, 7.604, 7.826], [2.467, 0.298, 12.093], [8.548, 8.969, 6.069], [0.393, 4.509, 6.805], [9.405, 9.272, 11.904], [6.854, 7.806, 7.543], [10.115, 5.268, 9.168], [3.645, 0.606, 9.474], [6.281, 10.147, 12.346], [9.142, 8.653, 8.639], [6.147, 5.694, 6.269], [2.276, 0.732, 5.839], [8.913, 0.657, 7.606], [9.101, 6.712, 11.281], [10.33, 0.14, 5.461], [0.872, 0.381, 12.495], [8.212, 4.478, 7.512], [10.072, 0.188, 11.545], [4.796, 1.503, 5.689], [8.838, 4.098, 11.331], [2.027, 4.667, 6.759], [3.092, 6.994, 10.256], [6.04, 4.74, 16.37], [5.015, 0.953, 10.237], [0.05, 9.358, 9.059], [5.799, 4.911, 9.445], [6.803, 2.22, 11.588], [3.192, 1.877, 17.404], [0.692, 7.372, 12.739], [6.69, 4.342, 6.97], [7.545, 0.778, 5.345], [4.416, 7.71, 6.074], [2.776, 3.269, 6.349], [7.154, 5.508, 15.433], [5.593, 3.934, 8.112], [2.401, 5.958, 5.791], [9.656, 5.201, 7.621], [9.346, 6.672, 7.01], [2.089, 8.451, 14.744], [8.824, 0.057, 6.074], [1.683, 7.072, 14.019], [9.633, 7.741, 12.463], [0.997, 8.445, 9.989], [1.202, 10.078, 6.167], [2.55, 5.073, 8.247], [4.798, 6.534, 8.391], [7.306, 5.471, 9.726], [2.805, 9.196, 11.826], [6.364, 1.635, 6.102], [7.435, 6.928, 16.212], [6.475, 1.238, 7.685], [8.309, 2.591, 11.063], [3.366, 1.736, 6.456], [7.773, 1.135, 8.668], [0.888, 9.844, 7.757], [2.579, 8.539, 10.368], [8.456, 7.984, 7.335], [6.737, 3.186, 5.857], [0.836, 6.204, 15.134], [7.409, 0.187, 9.948], [1.851, 8.677, 5.573], [4.516, 3.563, 20.564], [4.614, 2.189, 24.229], [10.264, 1.943, 19.884], [4.781, 8.926, 20.415], [0.986, 9.157, 20.365], [2.863, 1.041, 24.653], [0.834, 4.345, 18.803], [6.458, 9.837, 21.001], [2.86, 10.107, 23.126], [6.366, 10.105, 23.124], [3.074, 4.985, 16.716], [4.613, 3.442, 22.647], [2.824, 5.915, 13.661], [6.366, 8.732, 24.594], [9.864, 8.731, 24.605], [8.124, 8.694, 22.642], [6.493, 5.865, 14.002], [2.861, 6.293, 24.654], [4.61, 4.332, 18.666], [4.614, 0.718, 22.838], [9.861, 4.852, 23.13], [8.113, 5.97, 22.834], [6.364, 1.04, 24.652], [4.531, 9.916, 18.66], [4.644, 3.306, 16.809], [4.613, 7.44, 24.226], [9.83, 4.207, 17.025], [1.105, 8.694, 22.642], [8.116, 3.444, 22.645], [0.946, 7.219, 20.018], [5.045, 9.636, 15.892], [6.284, 4.494, 20.903], [1.112, 0.721, 22.837], [2.86, 4.853, 23.132], [4.612, 5.967, 22.839], [1.029, 3.304, 20.541], [2.952, 9.761, 20.894], [6.365, 3.482, 24.6], [5.203, 1.86, 19.854], [8.115, 0.721, 22.834], [9.314, 2.299, 17.329], [8.302, 7.117, 20.07], [1.112, 3.443, 22.65], [2.859, 8.733, 24.594], [6.363, 6.292, 24.653], [8.115, 2.188, 24.227], [6.363, 4.854, 23.129], [2.157, 4.52, 15.127], [4.614, 8.692, 22.642], [8.469, 4.575, 18.691], [5.946, 1.78, 16.976], [6.366, 10.323, 17.281], [3.798, 3.294, 14.902], [9.819, 9.962, 21.035], [9.939, 4.599, 21.04], [8.115, 7.44, 24.225], [8.491, 4.562, 15.548], [9.859, 3.48, 24.604], [8.142, 9.147, 20.017], [10.092, 0.623, 18.22], [1.11, 7.441, 24.226], [1.515, 0.022, 18.899], [9.86, 6.288, 24.654], [9.863, 10.102, 23.127], [9.863, 1.037, 24.655], [1.111, 5.968, 22.838], [3.371, 0.969, 19.139], [10.143, 6.232, 17.603], [4.587, 7.131, 19.751], [9.823, 5.98, 19.59], [2.863, 3.482, 24.605], [1.112, 2.187, 24.232], [9.887, 9.055, 18.683], [6.429, 8.593, 14.183], [4.822, 4.753, 10.612], [8.065, 0.422, 18.832], [2.804, 0.093, 15.524], [0.196, 0.068, 16.33], [2.674, 6.006, 18.767], [2.788, 4.74, 20.912], [7.764, 9.95, 15.839], [7.854, 2.626, 20.155], [4.863, 4.471, 12.956], [2.725, 2.221, 20.542], [9.22, 1.536, 11.927], [6.523, 6.143, 18.561], [9.746, 8.125, 16.197], [6.79, 8.655, 18.539], [0.606, 3.392, 15.612], [9.219, 1.552, 15.055], [8.796, 7.768, 13.83]]}, "structure_after_r2SCAN": {"cell_angstrom": [10.5, 10.5, 30.0], "elements": "O Si Si O O Si Si O O Si O O Si O O O O O Si O O O O O O O O O Si O O Si O O O Si Si O O O Si O O O Si O O Si O O Si Si Si O Si O O O O Si O O Si Si Si O Si Si O O O O Hf Hf O Hf Hf O O O Hf Hf O O O O O O O O O O Hf O O O Hf Hf Hf O O O O O O Hf O Hf O O O O O O O O O Hf Hf Hf O O O Hf O O O Hf O O Hf Hf Hf O O Hf O O Hf O O Hf O Hf O Ac O O Ac O Ac O O Ac Sr O O Ac Ac O O Sr O", "tags": "1000101111101001001100001010101011101111000010000101110001101010001001101211121122121222121222211212211122211212112222212111111212112122221111221111111111111111111", "positions_angstrom": [[10.289, 0.212, 9.918], [2.773, 7.508, 6.227], [5.548, 6.995, 7.031], [3.584, 1.217, 7.972], [2.522, 1.008, 10.584], [3.217, 6.475, 8.737], [8.848, 5.432, 10.333], [3.263, 0.804, 13.281], [3.487, 9.466, 9.347], [6.298, 0.677, 11.096], [8.319, 2.483, 9.404], [2.497, 7.604, 7.826], [2.442, 0.266, 12.072], [8.548, 8.969, 6.069], [0.393, 4.509, 6.805], [9.248, 9.341, 11.815], [6.854, 7.806, 7.543], [10.115, 5.268, 9.168], [3.644, 0.591, 9.47], [6.192, 10.19, 12.299], [9.142, 8.653, 8.639], [6.147, 5.694, 6.269], [2.276, 0.732, 5.839], [8.913, 0.657, 7.606], [8.955, 6.787, 11.15], [10.33, 0.14, 5.461], [0.844, 0.304, 12.443], [8.212, 4.478, 7.512], [10.031, 0.198, 11.516], [4.796, 1.503, 5.689], [8.842, 4.124, 11.302], [2.027, 4.667, 6.759], [3.084, 6.982, 10.251], [5.477, 4.715, 16.149], [5.01, 1.02, 10.179], [0.05, 9.358, 9.059], [5.774, 4.852, 9.476], [6.81, 2.239, 11.538], [2.628, 1.913, 17.326], [0.438, 7.473, 12.65], [6.69, 4.342, 6.97], [7.545, 0.778, 5.345], [4.416, 7.71, 6.074], [2.776, 3.269, 6.349], [6.656, 5.474, 15.282], [5.593, 3.934, 8.112], [2.401, 5.958, 5.791], [9.656, 5.201, 7.621], [9.346, 6.672, 7.01], [1.715, 8.415, 14.776], [8.824, 0.057, 6.074], [1.324, 7.076, 13.98], [9.378, 7.809, 12.386], [1.01, 8.441, 9.956], [1.202, 10.078, 6.167], [2.55, 5.073, 8.247], [4.798, 6.534, 8.391], [7.266, 5.427, 9.7], [2.804, 9.163, 11.813], [6.364, 1.635, 6.102], [6.926, 6.903, 16.052], [6.475, 1.238, 7.685], [8.311, 2.619, 11.039], [3.366, 1.736, 6.456], [7.773, 1.135, 8.668], [0.888, 9.844, 7.757], [2.585, 8.532, 10.358], [8.456, 7.984, 7.335], [6.737, 3.186, 5.857], [0.356, 6.179, 14.952], [7.385, 0.191, 9.923], [1.851, 8.677, 5.573], [3.966, 3.588, 20.396], [4.062, 2.198, 24.063], [9.77, 1.938, 19.73], [4.256, 8.942, 20.235], [0.444, 9.153, 20.217], [2.311, 1.05, 24.487], [0.284, 4.337, 18.638], [5.914, 9.867, 20.856], [2.309, 10.116, 22.96], [5.815, 10.114, 22.958], [2.47, 4.89, 16.562], [4.062, 3.451, 22.481], [2.437, 5.917, 13.585], [5.814, 8.741, 24.428], [9.312, 8.74, 24.439], [7.573, 8.703, 22.476], [6.055, 5.847, 13.824], [2.31, 6.302, 24.488], [4.059, 4.355, 18.496], [4.062, 0.727, 22.672], [9.31, 4.86, 22.964], [7.562, 5.979, 22.668], [5.813, 1.049, 24.486], [3.968, 9.951, 18.491], [4.071, 3.306, 16.67], [4.062, 7.449, 24.06], [9.314, 4.196, 16.902], [0.554, 8.703, 22.476], [7.564, 3.453, 22.479], [0.393, 7.227, 19.862], [4.553, 9.542, 15.804], [5.725, 4.519, 20.74], [0.561, 0.73, 22.671], [2.309, 4.862, 22.966], [4.061, 5.976, 22.673], [0.5, 3.33, 20.383], [2.418, 9.782, 20.729], [5.814, 3.491, 24.434], [4.658, 1.888, 19.688], [7.564, 0.73, 22.668], [8.745, 2.308, 17.237], [7.777, 7.122, 19.916], [0.561, 3.452, 22.484], [2.308, 8.742, 24.428], [5.812, 6.301, 24.486], [7.564, 2.197, 24.061], [5.812, 4.863, 22.963], [1.593, 4.451, 14.959], [4.063, 8.701, 22.476], [7.931, 4.601, 18.525], [5.341, 1.734, 16.741], [5.818, 10.309, 17.178], [3.215, 3.219, 14.761], [9.276, 9.96, 20.878], [9.388, 4.597, 20.877], [7.564, 7.449, 24.059], [7.972, 4.512, 15.392], [9.308, 3.489, 24.438], [7.595, 9.142, 19.886], [9.565, 0.618, 18.087], [0.558, 7.45, 24.06], [0.986, -0.003, 18.732], [9.309, 6.297, 24.488], [9.312, 10.111, 22.961], [9.312, 1.046, 24.489], [0.56, 5.977, 22.672], [2.815, 0.978, 19.047], [9.642, 6.232, 17.44], [4.012, 7.142, 19.632], [9.281, 5.982, 19.425], [2.312, 3.492, 24.439], [0.561, 2.196, 24.066], [9.335, 9.064, 18.532], [5.979, 8.527, 14.125], [4.727, 4.711, 10.575], [7.514, 0.411, 18.692], [2.368, 0.166, 15.47], [-0.333, 0.103, 16.189], [2.122, 6.045, 18.573], [2.23, 4.758, 20.739], [7.261, 9.926, 15.774], [7.353, 2.643, 20.016], [4.374, 4.452, 12.957], [2.189, 2.24, 20.436], [9.241, 1.581, 11.876], [5.959, 6.142, 18.432], [9.279, 8.15, 16.058], [6.17, 8.648, 18.481], [0.038, 3.36, 15.457], [8.553, 1.546, 15.008], [8.428, 7.795, 13.66]]}, "run_times": ["melt and quench of 2 cells with the learned potential PET-MAD, 64 runs (163 atoms): 2,123 to 6,211 s each on 4 vCPUs (AMD EPYC, Intel Xeon).", "r²SCAN relaxation, 128 runs (163 atoms): 343 to 2,501 s each on 16 vCPUs (AMD EPYC, Intel Xeon).", "HSE06 single point, 4 runs (163 atoms): 776 to 2,224 s each on 16 vCPUs (AMD EPYC, Intel Xeon)."]}